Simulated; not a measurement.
{"step": "OH* → H* + O*", "face": "Al₃Ta(110)", "about": "Part of a network of reactions for the thermal atomic layer deposition of Al3Ta on itself. The slab was cut from the crystal at rev-vdW-DF2's lattice (a = 3.846, c = 8.550 Å), and is 8.1 Å thick, with its lowest 57% of atoms held and Al outermost. In rev-vdW-DF2 it had the lowest surface energy of 23 endings of 9 low-index faces that aren't polar, each in its smallest cell, at chemical potentials midway between those of the film's equilibria with its two neighbouring solids. In rev-vdW-DF2's tests of this slab with Cl, CO and an adatom, a finer k-mesh than the energies' moved an energy of adsorption by up to 0.01 eV (0.7%), a wider cell (where the site was the same) by 0.01 eV (0.6%), and more held layers by 0.04 eV (2.3%), where the percentages are of those energies' mean size.", "method": "Plane-wave PAW DFT in our DFT code. rev-vdW-DF2 made the structures and vibrations, from starts that learned potentials proposed, and r²SCAN+rVV10, optB88-vdW and RPBE are single points on those structures. optB88-vdW is close kin to rev-vdW-DF2, so their agreement shows little, and RPBE has no dispersion, so it binds large fragments too weakly. A star marks what is adsorbed. Each fragment is alone in its cell on a clean face, where a film that grows is crowded and rough. Energies are electronic, with no zero-point energy unless they say so. The slab is Al66Ta18, with its lowest 48 atoms held, in a cell of 1.40 nm² by 22.5 Å, with a dipole correction. Its k-mesh is 2×2 shifted for structures and 3×3 for energies, which are extrapolated from a Gaussian smearing of 0.2 eV. Each energy had a search for lower electronic states. rev-vdW-DF2's also tested for a magnet, and the other methods have spin only where it found one. Wavenumbers are with the slab held still, so by the reduced mass the stretch of a bond to one of its atoms is too low, by up to about half where that atom is much the lighter. Reactants and products are each at their lowest found, and apart, from runs that aren't among those timed here. Atoms count as bonded within 1.22 times the sum of their covalent radii plus 0.1 Å, and hollows of different stacking aren't told apart.", "search": "The learned potential PET-MAD began 18 scans and 40 guesses with the bonds half made, and refined the lowest, which it also tried at 24 other places. Another learned potential climbed from 32 copies of the lowest tops. DFT tried 3 of the lowest paths, and a lower one may exist. Moves between sites and conformers are taken to be faster than the step. One calculator jumped between all these structures, which is the likely cause of any warning on its trajectory's energy.", "known_errors": ["Against 15 barriers of small molecules on Ru, Rh, Ir and NiAl, derived from measurements (three are those of functionals that match molecular beams, one of them RPBE), the mean absolute error was 0.41 eV (46% of the mean size) in rev-vdW-DF2, 0.50 (55%) in r²SCAN+rVV10, 0.35 (39%) in optB88-vdW and 0.16 (18%) in RPBE. On average rev-vdW-DF2 put the 7 from the gas 0.56 eV (77%) too low, the 5 splittings on the surface 0.29 eV (31%) too low and the 3 recombinations 0.28 eV (22%) too high. In rev-vdW-DF2, 29 differences between them of over 0.2 eV (0.87 on average) were 58% off, and 86% had the right sign. So rev-vdW-DF2 missed our pass mark (0.2 eV and 25%, with differences under 50% off and 85% right in sign). RPBE met it. Trends between faces are barely tested. No measured case had a halogen, a precursor or a large ligand, or was on Mo or a silicide.", "A random 162 steps were searched again on PET-MAD alone, about three times as hard and from another seed. In rev-vdW-DF2 its top was over 0.1 eV lower (about 14% of a typical barrier) in 24, and that much higher in 11. Only 10 of the lower ones were converged saddles that lead to the products, and those were at most 0.5 eV lower.", "As a test of the program alone, VASP made r²SCAN+rVV10 single points on the same structures for 1099 steps of smaller fragments without spin. Its barriers differed from our DFT code's by a mean 0.004 eV (0.6% of their mean size), and by at most 0.03."], "outcome": "The top is a saddle that was converged on DFT's forces, with a negative curvature along its mode. DFT relaxations from its two sides gave the structures before and after it. Those could stop at 0.05 eV/Å, so either may be a shelf and no true minimum.", "top_above_the_reactants_eV": {"rev-vdW-DF2": 0.94, "r²SCAN+rVV10": 1.01, "optB88-vdW": 0.95, "RPBE": 1.02, "range": "0.08 eV, 8% of their mean size (0.07 eV without RPBE)"}, "reaction_energy_eV": {"rev-vdW-DF2": -0.03, "r²SCAN+rVV10": 0.0, "optB88-vdW": -0.13, "RPBE": 0.16, "range": "0.29 eV, of values near zero (0.13 eV without RPBE)", "signs": "differ, but only by RPBE's"}, "rates": {"about": "By transition-state theory, at kT/h over the highest in free energy of the top and the two sides, with no tunnelling, diffusion or count of equivalent paths. Where two fragments meet, a constant is per site, and is to be multiplied by both coverages. The adsorbate's atoms vibrate harmonically on a rigid slab, with imaginary modes and those under 50 cm⁻¹ raised to that, which understates the entropy of what is loosely bound.", "°C": [200, 300, 400], "forward": {"rev-vdW-DF2_zero_point_change_to_the_top_eV": -0.18, "rev-vdW-DF2_prefactor_over_the_top_at_300_°C_per_s": "4.7e+12", "log10_rate_constant_per_s": {"rev-vdW-DF2": [4.5, 6.0, 7.0], "r²SCAN+rVV10": [3.7, 5.3, 6.4], "optB88-vdW": [4.4, 5.8, 6.9], "RPBE": [3.7, 5.3, 6.4], "range": [0.8, 0.7, 0.6], "range_without_RPBE": [0.8, 0.7, 0.6]}}, "backward": {"rev-vdW-DF2_zero_point_change_to_the_top_eV": -0.05, "rev-vdW-DF2_prefactor_over_the_top_at_300_°C_per_s": "9.7e+12", "log10_rate_constant_per_s": {"rev-vdW-DF2": [3.1, 4.9, 6.1], "r²SCAN+rVV10": [2.6, 4.5, 5.8], "optB88-vdW": [1.9, 3.9, 5.3], "RPBE": [4.3, 5.8, 7.0], "range": [2.4, 1.9, 1.7], "range_without_RPBE": [1.2, 1.0, 0.8]}}}, "in_rev-vdW-DF2": {"apart": {"OH*": "O to 2 Al", "H*": "H to 2 Al", "O*": "O to 2 Al and 1 Ta"}, "along_the_path": {"before": {"eV_against_the_top_on_the_structures_mesh": -0.84, "parting_O1–H2_Å": 0.98, "bonded": "O to 2 Al"}, "top": {"eV_against_the_top_on_the_structures_mesh": 0.0, "parting_O1–H2_Å": 1.33, "bonded": "O to 2 Al; H to 1 Ta"}, "after": {"eV_against_the_top_on_the_structures_mesh": -1.33, "parting_O1–H2_Å": 2.37, "bonded": "O to 3 Al; H to 1 Ta"}}, "at_the_top": {"bonds_to_the_slab_Å": {"O1–Al(s)": [1.83, 1.83], "H2–Ta(s)": [2.16]}, "bader_charge_e": -1.51, "bader_charges_e": {"O1": -1.51, "H2": -0.0}, "work_function_eV": {"clean": 4.01, "with_it": 4.22}, "d_band_centre_of_the_bonded_atoms_when_clean_eV": 0.47, "largest_move_of_a_slab_atom_Å": 0.15, "wavenumbers_cm-1": "1390i 246 462 482 799 956", "structure_Å": "O1 0.00 0.00 1.27; H2 0.00 1.19 0.66; Al(s) 1.41 -0.17 0.11; Al(s) -1.41 -0.17 0.11; Ta(s) 0.00 2.08 -1.30"}}, "notes_on_the_results": {"doubts": ["The minimum just after the top lies 0.35 eV below the products apart, so the way back from there is that much higher."]}, "run_times": ["a search for a fragment's poses with the learned potential PET-MAD (86 atoms): 70 s on 16 vCPUs (AMD EPYC).", "a search for a step's saddles with the learned potential PET-MAD (86 atoms): 728 s on 16 vCPUs (AMD EPYC).", "rev-vdW-DF2 search for a saddle and its ends in our DFT code, with the learned potential PET-MAD choosing the steps (86 atoms): 591 s on 16 vCPUs (AMD EPYC).", "rev-vdW-DF2 relaxation of a slab in our DFT code (84 atoms): 35 s on 16 vCPUs (AMD EPYC).", "rev-vdW-DF2 single point on a slab in our DFT code, with a search for lower electronic states, 3 runs (84 to 86 atoms): 15 to 249 s each on 16 vCPUs (AMD EPYC).", "r²SCAN+rVV10 single point on a slab in our DFT code, with a search for lower electronic states, 2 runs (84 to 86 atoms): 89 to 152 s each on 16 vCPUs (AMD EPYC).", "optB88-vdW single point on a slab in our DFT code, with a search for lower electronic states, 2 runs (84 to 86 atoms): 43 to 72 s each on 16 vCPUs (AMD EPYC, Intel Xeon).", "RPBE single point on a slab in our DFT code, with a search for lower electronic states, 2 runs (84 to 86 atoms): 25 to 41 s each on 16 vCPUs (AMD EPYC, Intel Xeon).", "searches for saddles and their ends with a learned potential, and not DFT (86 atoms): 13 s on one shared H100.", "rev-vdW-DF2 force constants of an adsorbate by finite differences in our DFT code (86 atoms): 152 s on 16 vCPUs (AMD EPYC)."]}